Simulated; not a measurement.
{"formula": "Ti4CoPd3", "space_group": "P4/mmm", "property": "orbital make-up of the electronic states", "method": {"name": "r²SCAN, with Löwdin's projections of the states", "program": "our DFT code", "known_error": "In our tests on 61 crystals, our DFT code and VASP agreed within 0.05 eV on a centre and 1 point on a share nine times in ten, but another choice of orbitals often changes a share by 10 to 60% of itself, and typically moves a centre by 0.1 eV, or by 0.3 for an early metal's d and 0.7 for a metal's p."}, "notes": ["Our DFT code projects the states on free atoms' orbitals, made orthogonal by Löwdin's method, and our own script averages over energy, so counts and shares are approximate.", "A shell's centre is the mean energy of the middle 80% of its filled states, over all its element's atoms, and its marks are the means around their 10% and 90% points. Its count includes its share of the bonds, so a formally empty shell has one too.", "Energies are from the Fermi level, and states are counted down to −12 eV, or −17 for Ti 3d. A shell may have gaps between its marks, so its centre is a mean and needn't be a level. Weight in a distant band can pull a mark far out, and the centre too.", "Densities of states are of both spins, and are converged to about 5%, except beside narrow peaks and in dips. Those at the Fermi level are averaged over about 0.1 eV, so beside a steep edge they take in its tail.", "The rest of the states lies in shells that aren't named, such as most elements' outer s, or in no orbital, as between the atoms. Most metals' empty p shells aren't projected on, so their neighbours' counts and shares take in part of that weight.", "The remaining notes are on the crystal's structure and ground state.", "r²SCAN puts the magnetic metals Cr, Fe and Co too low in energy beside many of their compounds, so one that has been made can seem unstable, most of all where that element is among its competing phases.", "r²SCAN can give a metal moments that are too large, or that the real one lacks, and can choose the wrong order."], "caution": "The crystal's structure or ground state is in some doubt; see the notes after the results.", "structure": {"cell": {"a": 2.874, "c": 14.455}, "sites": [["Ti", "2g", 0, 0, 0.1074], ["Ti", "2g", 0, 0, 0.3693], ["Co", "1c", 0.5, 0.5, 0], ["Pd", "1d", 0.5, 0.5, 0.5], ["Pd", "2h", 0.5, 0.5, 0.236]], "relaxed_in": "r²SCAN", "starting_structure": "a calculated one from the Alexandria database"}, "values": {"filled_shells": {"Ti 3d": {"electrons_per_atom": 2.9, "centre_eV": -1.99, "lower_mark_eV": -4.7, "upper_mark_eV": -0.2}, "Co 3d": {"electrons_per_atom": 7.8, "centre_eV": -2.69, "lower_mark_eV": -4.1, "upper_mark_eV": -1.4}, "Pd 4d": {"electrons_per_atom": 9.2, "centre_eV": -3.88, "lower_mark_eV": -5.0, "upper_mark_eV": -2.4}}, "states_at_the_fermi_level_per_eV_per_atom": 0.85, "mean_states_per_eV_per_atom_in_ranges_from_the_fermi_level": {"−1.5 to 0 eV": 0.73, "−0.3 to 0 eV": 0.85, "0 to 0.3 eV": 0.94, "0 to 1.5 eV": 1.19}, "shares_at_the_fermi_level_percent": {"Ti 3d": 71, "Pd 4d": 12, "Co 3d": 4, "the rest": 12}, "states_at_the_fermi_level_per_eV_per_atom_of_its_element": {"Ti 3d": 1.22, "Co 3d": 0.3, "Pd 4d": 0.28}}, "ground_state": {"method": "r²SCAN", "program": "our DFT code", "energy_above_hull_meV_per_atom": 31, "magnetic_order": "ferrimagnetic", "kind_of_order_is_decided_in_this_method": false}, "notes_on_the_results": {"notes": ["Within 1.5 eV of the Fermi level the density of states, per eV and atom and averaged over about 0.1 eV, is highest (1.53) at +0.75 eV. Within 1.5 eV of the Fermi level it is lowest (0.54) at −1.00 eV.", "The remaining notes are on the crystal's structure and ground state.", "The magnetic order is undecided, since the lowest states are too close to rank with confidence.", "In its magnetic order, a distortion shifts atoms by up to 0.01 Å, which is averaged out in the structure that is given."]}, "run_times": {"this_property": ["Our DFT code, r²SCAN single point with density of states (8 atoms, 432 k-points, 2,645-point k-mesh for the density of states, spin-polarised): 67 s on 16 vCPUs (AMD EPYC)."]}}